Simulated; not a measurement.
{"formula": "MnNbMoO6", "space_group": "P4_2nm", "property": "magnetic ground state among collinear orders", "method": {"name": "r²SCAN+U (U = 1.7 eV on Mn and 2.7 eV on Mo)", "program": "dft", "known_error": "On oxides and halides with a U in our tests, it told rightly whether a magnet has a net moment or is an antiferromagnet in 158 of 184, missed measured ordered moments by 0.3 μB on average, and gave an order to 10 of 11 that really have none. Its competing phases and elements may have used one too. Put on one zero, their energies agreed within 0.13 meV per atom in nine of ten, but about one magnetic run in fifty ended in another state."}, "notes": ["The moments are spins alone, and a site's is that within a sphere whose radius is about 0.4 of its atom's shortest bond. That holds only a third to three quarters of a 4d or 5d ion's spin.", "A label such as O3 counts that element's sites, in the structure's order.", "The gap in r²SCAN+U may be too narrow, but a U on Mo or W can also open a gap in a crystal that is really a metal."], "caution": "Some of these results are doubtful; see the notes after them.", "structure": {"cell": {"a": 4.697, "c": 9.436}, "sites": [["Mn", "2a", 0, 0, 0], ["Nb", "2a", 0, 0, 0.3413], ["Mo", "2a", 0, 0, 0.6666], ["O", "4c", 0.1898, 0.1898, 0.499], ["O", "4c", 0.2081, 0.2081, 0.8225], ["O", "4c", 0.215, 0.215, 0.1787]], "relaxed_in": "r²SCAN+U (U = 1.7 eV on Mn and 2.7 eV on Mo)", "starting_structure": "a calculated one from the Alexandria database"}, "values": {"magnetic_order": "antiferromagnetic", "kind_of_order_is_decided_in_this_method": true, "net_moment_μB_per_formula_unit": 0.0, "site_moments_μB": {"Mn": [4.06, -4.06], "Mo": [0.6, -0.6], "O3": [0.04, -0.04]}, "list_of_orders": [{"order": "the ground state's order (spins opposed in all of the Mn–Mo pairs at 3.17 Å, half at 3.67 Å, all of the Mn–Mn pairs at 4.69 Å and none of the Mn–Mo pairs at 6.31 Å)", "energy_meV_per_magnetic_atom": -22}, {"order": "spins opposed in none of the Mn–Mo pairs at 3.17 Å, half at 3.67 Å, all of the Mn–Mn pairs at 4.69 Å and all of the Mn–Mo pairs at 6.31 Å", "energy_meV_per_magnetic_atom": -11.2}, {"order": "spins opposed in all of the Mn–Mo pairs at 3.17 Å, none at 3.67 Å, none of the Mn–Mn pairs at 4.69 Å and all of the Mn–Mo pairs at 6.31 Å", "energy_meV_per_magnetic_atom": -4.4}, {"order": "parallel spins", "energy_meV_per_magnetic_atom": 0}, {"order": "Mn opposed to Mo (spins opposed in all of the Mn–Mo pairs at 3.17 Å, all at 3.67 Å, none of the Mn–Mn pairs at 4.69 Å and all of the Mn–Mo pairs at 6.31 Å) (0.5 μB on Mo)", "energy_meV_per_magnetic_atom": 5.8}]}, "ground_state": {"method": "r²SCAN+U", "program": "dft", "energy_above_hull_meV_per_atom": 52}, "notes_on_the_results": {"notes": ["By their coarse meshes of k-points, the list's energies can be several meV off.", "Spins are opposed in all of the Mn–Mo pairs at 3.15 Å and in half at 3.67 Å.", "This is the lowest state found from 14 collinear starts. The list's distances and energies, per Mn or Mo atom, are from rougher runs with fewer k-points, on the structure relaxed from parallel spins. With the two compared states relaxed and with the full k-points, this state lies 24 meV per Mn or Mo atom below parallel spins. The list leaves out further states, from −2.2 up.", "The electrons with a U may settle in several states, and this is the lowest that a search found in this cell."]}}